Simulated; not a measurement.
{"formula": "BaMnSb2", "space_group": "I4/mmm", "property": "magnetic ground state among collinear orders", "method": {"name": "r²SCAN+rVV10", "program": "dft", "known_error": "On metals of V to Ni other than oxides and halides in our tests, it told rightly whether a magnet has a net moment or is an antiferromagnet in 82 of 96, made strong magnets' net moments 14% too large on average, and gave moments to 13 of 22 that have no magnetic order. Its competing phases and elements may have used one too. Put on one zero, their energies agreed within 0.13 meV per atom in nine of ten, but about one magnetic run in fifty ended in another state."}, "notes": ["The moments are spins alone, and a site's is that within a sphere whose radius is about 0.4 of its atom's shortest bond.", "The values with spin–orbit coupling rest on a further run, with no atom moved and the spins started along c. All the others leave it out.", "A real form can lie above another if it is made at high pressure or temperature. DFT can also misrank two forms, as r²SCAN puts rutile above anatase, and hcp Co above bcc.", "r²SCAN+rVV10 can give a metal moments that are too large, or that the real one lacks, and can choose the wrong order."], "caution": "Some of these results are doubtful; see the notes after them.", "values": {"magnetic_order": "antiferromagnetic", "kind_of_order_is_decided_in_this_method": true, "net_moment_μB_per_formula_unit": 0.0, "site_moments_μB": {"Mn": [4.16, -4.16]}, "with_spin_orbit": {"sizes_of_spin_moments_μB": {"Mn": 4.16}}, "without_it_on_the_same_k_points": {"sizes_of_spin_moments_μB": {"Mn": 4.16}}, "list_of_orders": [{"order": "the ground state's order (spins opposed in all of the Mn–Mn pairs at 3.18 Å and none at 12.25 Å)", "energy_meV_per_magnetic_atom": -303}, {"order": "spins opposed in all of the Mn–Mn pairs at 3.18 Å and all at 12.25 Å", "energy_meV_per_magnetic_atom": -302}, {"order": "spins opposed in half of the Mn–Mn pairs at 3.18 Å and all at 12.25 Å", "energy_meV_per_magnetic_atom": -237}, {"order": "spins opposed in half of the Mn–Mn pairs at 3.18 Å and none at 12.25 Å", "energy_meV_per_magnetic_atom": -237}, {"order": "parallel spins", "energy_meV_per_magnetic_atom": 0}]}, "structure": {"cell": {"a": 4.45, "c": 24.532}, "sites": [["Ba", "4e", 0, 0, 0.1131], ["Mn", "4d", 0, 0.5, 0.25], ["Sb", "4c", 0, 0.5, 0], ["Sb", "4e", 0, 0, 0.3163]], "relaxed_in": "r²SCAN+rVV10", "starting_structure": "a calculated one from the Materials Project"}, "measured": ["The measured magnetic order is antiferromagnetic, in a G-type pattern, at 4 K, by neutron diffraction, on a single crystal (Liu et al., Scientific Reports, 2016).", "The measured ordered moment of its Mn atoms is 3.95 μB, at 4 K, by neutron diffraction, on a single crystal (Liu et al., Scientific Reports, 2016).", "A real order can be non-collinear, or repeat over a longer distance than any of the few arrangements that are calculated.", "An ordered moment that is measured by neutrons includes the orbital part, and in an antiferromagnet is lowered by zero-point fluctuations of the spins, while a calculated one is the spin within a sphere."], "ground_state": {"method": "r²SCAN+rVV10", "program": "dft", "energy_above_hull_meV_per_atom": 10}, "notes_on_the_results": {"notes": ["By their coarse meshes of k-points, the list's energies can be several meV off.", "The crystal lies 10 meV per atom above another structure of this formula, one from our own calculations in space group Imm2.", "Spins are opposed in all of the Mn–Mn pairs at 3.15 Å and in none at 4.45 Å. The spins form alternating (100) layers, 2.2 Å apart.", "This is the lowest state found from seven collinear starts. The list's distances and energies, per Mn, are from rougher runs with fewer k-points, on the structure relaxed from parallel spins. With the two compared states relaxed and with the full k-points, this state lies 320 meV per Mn below parallel spins. The list leaves out further states, from −199 up.", "The ground state's bands, in r²SCAN+rVV10, touch or overlap only slightly, and that functional can close a real gap."]}}